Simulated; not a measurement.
{"formula": "LaNiO3", "space_group": "R-3c", "property": "phonon spectrum", "method": {"name": "harmonic phonons by finite displacements in r²SCAN+U", "program": "The DFT code for the forces and phonopy 4.13 for the interpolation, with our own scripts for the force constants and sums", "known_error": "In our tests on crystals that r²SCAN makes magnetic metals, the highest optical frequency at Γ, without any longitudinal shift, was typically 4% from the measured one and at worst 19% (12 crystals), but it gave a stable ferromagnet (hcp Co) a large imaginary mode in two programs."}, "notes": ["The force constants are from frozen waves at 4 distinct wavevectors, on a superlattice that is at least 10 Å across.", "The electrons are smeared by 0.15 eV, which weakens any anomaly that comes from the Fermi surface.", "The sums over the modes are given whether or not the crystal survives to each temperature, and leave out anharmonicity, thermal expansion, the electrons' part and the spins' part.", "The k-points can move a metal's low modes far: in our tests a denser mesh raised one by half in one metal, and made a large imaginary one real in another.", "The spectrum is that of this magnetic state, and weak moments that the real metal lacks could hide an instability.", "An instability that the Fermi surface causes between the calculated wavevectors could be missed, as could a weak one to a uniform strain.", "The Debye temperature is that of a Debye spectrum with the same mean frequency, and can lie far from the usual one, which rests on the sound waves.", "The dispersion's lines are in the reciprocal axes of the conventional cell, and run from Γ up to the wave that doubles the primitive cell. A point with * is interpolated, which is least sure for the lowest branches, and can make a real mode imaginary.", "Wavevectors q are in the reciprocal axes of the conventional cell.", "The remaining notes are on the crystal's structure and ground state.", "r²SCAN+U can choose the wrong magnetic order, or give one to a crystal that really has none."], "caution": "Some of these results are doubtful; see the notes after them.", "values": {"has_imaginary_modes": false, "highest_frequency_cm-1": 587, "optical_frequencies_at_gamma_cm-1": [66, 66, 123, 141, 155, 162, 162, 164, 164, 248, 248, 248, 309, 326, 326, 335, 348, 380, 383, 383, 386, 386, 408, 408, 561, 577, 577], "frequencies_at_zone_boundary_cm-1": {"q = (0, 1/2, 1)": [71, 81, 93, 124, 132, 135, 174, 181, 187, 218, 234, 244, 250, 268, 296, 300, 307, 308, 334, 353, 355, 386, 387, 396, 403, 470, 470, 559, 562, 570], "q = (1/2, 0, 1/2)": [81, 81, 111, 111, 124, 124, 163, 163, 183, 183, 235, 235, 254, 254, 300, 300, 320, 320, 352, 352, 386, 386, 462, 462, 496, 496, 498, 498, 527, 527], "q = (0, 0, 3/2)": [109, 109, 109, 109, 126, 126, 197, 197, 197, 197, 256, 256, 292, 292, 292, 292, 300, 300, 388, 388, 388, 388, 417, 417, 498, 498, 498, 498, 515, 515]}, "dispersion_cm-1": {"(ζ, 0, 0)": {"ζ = 0": [0, 0, 0, 66, 66, 123, 141, 155, 162, 162, 164, 164, 248, 248, 248, 309, 326, 326, 335, 348, 380, 383, 383, 386, 386, 408, 408, 561, 577, 577], "ζ = 3/4*": [84, 93, 110, 118, 131, 132, 174, 175, 192, 192, 213, 259, 259, 272, 297, 313, 314, 327, 346, 360, 386, 388, 390, 436, 452, 482, 493, 501, 507, 585], "ζ = 3/2": [71, 81, 93, 124, 132, 135, 174, 181, 187, 218, 234, 244, 250, 268, 296, 300, 307, 308, 334, 353, 355, 386, 387, 396, 403, 470, 470, 559, 562, 570]}, "(ζ, ζ, 0)": {"ζ = 0": [0, 0, 0, 66, 66, 123, 141, 155, 162, 162, 164, 164, 248, 248, 248, 309, 326, 326, 335, 348, 380, 383, 383, 386, 386, 408, 408, 561, 577, 577], "ζ = 1/3*": [74, 92, 95, 112, 122, 136, 165, 188, 192, 214, 228, 240, 249, 252, 285, 310, 321, 325, 346, 347, 389, 390, 395, 434, 453, 470, 477, 526, 542, 579], "ζ = 1/2": [71, 81, 93, 124, 132, 135, 174, 181, 187, 218, 234, 244, 250, 268, 296, 300, 307, 308, 334, 353, 355, 386, 387, 396, 403, 470, 470, 559, 562, 570]}, "(0, 0, ζ)": {"ζ = 0": [0, 0, 0, 66, 66, 123, 141, 155, 162, 162, 164, 164, 248, 248, 248, 309, 326, 326, 335, 348, 380, 383, 383, 386, 386, 408, 408, 561, 577, 577], "ζ = 3/4*": [66, 66, 109, 112, 112, 124, 170, 170, 181, 182, 182, 257, 266, 266, 278, 308, 308, 334, 363, 369, 382, 382, 397, 397, 405, 430, 430, 558, 558, 563], "ζ = 3/2": [109, 109, 109, 109, 126, 126, 197, 197, 197, 197, 256, 256, 292, 292, 292, 292, 300, 300, 388, 388, 388, 388, 417, 417, 498, 498, 498, 498, 515, 515]}}, "density_of_states": {"bin_width_cm-1": 40, "percent_of_modes": [0, 4, 10, 8, 11, 6, 9, 9, 9, 10, 5, 8, 3, 4, 4]}, "mean_frequency_cm-1": 296, "mean_frequency_by_element_cm-1": {"La": 126, "Ni": 296, "O": 352}, "debye_temperature_of_the_mean_frequency_K": 567, "widest_gap_cm-1": 0, "zero_point_energy_meV_per_atom": 55.0, "vibrational_free_energy_meV_per_atom": {"50 K": 55, "100 K": 53, "200 K": 43, "298 K": 24, "600 K": -72, "1000 K": -256}, "vibrational_entropy_J_per_K_mol_atoms": {"50 K": 1.4, "100 K": 5.4, "200 K": 14.5, "298 K": 22.1, "600 K": 37.8, "1000 K": 50.1}, "isochoric_heat_capacity_J_per_K_mol_atoms": {"50 K": 3.3, "100 K": 9.0, "200 K": 17.1, "298 K": 20.6, "600 K": 23.7, "1000 K": 24.5}, "isochoric_specific_heat_at_298_K_J_per_g_K": 0.42, "mean_on_site_force_constant_N_per_m": {"La": 157, "Ni": 344, "O": 132}, "rms_displacement_along_one_axis_at_298_K_Å": {"La": 0.071, "Ni": 0.055, "O": 0.09}, "rms_displacement_along_one_axis_at_0_K_Å": {"La": 0.033, "Ni": 0.034, "O": 0.06}, "rms_displacement_by_axis_at_298_K_Å": {"La": {"c": 0.069, "perpendicular to c": 0.071}, "Ni": {"c": 0.054, "perpendicular to c": 0.055}, "O": {"c": 0.095, "perpendicular to c": 0.088}}}, "measured": ["Measured: Debye temperature 465 K (rhombohedral perovskite, single crystal, calorimetric, specific heat)."], "structure": {"cell": {"a": 5.484, "c": 13.116}, "sites": [["La", "6a", 0, 0, 0.25], ["Ni", "6b", 0, 0, 0], ["O", "18e", 0.446, 0, 0.25]], "relaxed_in": "r²SCAN+U (U = 2.4 eV on Ni)", "starting_structure": "a measured one from the Crystallography Open Database"}, "ground_state": {"method": "r²SCAN+U", "program": "dft", "energy_above_hull_meV_per_atom": 0, "magnetic_order": "ferromagnetic"}, "notes_on_the_results": {"notes": ["The zone's boundary is listed only where a wave doubles the cell. The softest mode there has 79% of its kinetic energy on La and 21% on O.", "The spectrum has no gap wider than 6 cm⁻¹.", "It's calculated as a metal, without LO–TO splitting, so if the real crystal has a gap, the top of each band of modes may be too low.", "The forces are those of its calculated ferromagnetic order at 0 K.", "The remaining notes are on the crystal's structure and ground state.", "The Ni ions lie on a symmetry axis and, by a rough count from the net moment, may have their d level partly filled, and no run started from a Jahn–Teller distortion that alternates from ion to ion. So r²SCAN+U could have missed a gap that needs such a distortion, or an order of the orbitals or charges.", "The crystal comes out as a metal with its U, which suits insulators: a U favours moments, and an order of charges or orbitals that would open a gap can be missed."]}, "run_times": {"this_property": ["r²SCAN+U single point, 30 runs (spin-polarised): from 21 s (10 atoms, 10×10×10 k-mesh) to 7.5 min (20 atoms, 500 k-points) on 16 vCPUs, summing to 71 min.", "phonopy, phonon spectrum and thermal properties from given force constants (10 atoms): 1 s on 4 vCPUs (AMD EPYC).", "phonopy, phonon density of states from given force constants (10 atoms): 1 s on 4 vCPUs (AMD EPYC).", "phonopy, phonon dispersion from given force constants (10 atoms): 1 s on 4 vCPUs (AMD EPYC).", "Together these used 19 vCPU-hours."]}}